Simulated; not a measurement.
{"formula": "C16H20CaO12P2", "space_group": "P-1", "property": "band gap under pressure", "method": {"name": "r²SCAN+rVV10, from cells of slightly less and more volume with the shape and atoms relaxed, at 0 K", "program": "dft", "known_error": "In our tests of r²SCAN on nine mostly stiff crystals without moments, the gap's dE/d ln V was on average 1.0 eV from the measured one and its dE/dP 7 meV per GPa, though a soft crystal's error per GPa can be many times that."}, "notes": ["Its molecules, chains or layers are only weakly bound to one another, so the modulus, and any slope per GPa, is rough.", "The remaining notes are on the crystal's structure and ground state.", "The gap in r²SCAN+rVV10 is typically 20 to 30% too narrow, by our tests."], "values": {"gap_slope_with_pressure_meV_per_GPa": -206, "gap_slope_with_log_volume_eV": 3.57, "least_direct_gap_slope_with_log_volume_eV": 3.57, "hydrostatic_bulk_modulus_GPa": 17.3}, "structure": {"cell": {"a": 5.152, "b": 5.74, "c": 16.487, "alpha": 92.56, "beta": 92.31, "gamma": 93.52}, "sites": [["Ca", "1a", 0, 0, 0], ["H", "2i", -0.0399, 0.4024, 0.8047], ["H", "2i", -0.0272, 0.8202, 0.7617], ["H", "2i", 0.0684, 0.3294, 0.5222], ["H", "2i", 0.1002, 0.0762, 0.6509], ["H", "2i", 0.2331, 0.2357, 0.7906], ["H", "2i", 0.3395, 0.8112, 0.1148], ["H", "2i", 0.3009, 0.4465, 0.0546], ["H", "2i", 0.4698, 0.0609, 0.1069], ["H", "2i", 0.4477, 0.6481, 0.3074], ["H", "2i", 0.4585, 0.975, 0.5635], ["C", "2i", 0.13, 0.7755, 0.723], ["C", "2i", 0.1719, 0.4132, 0.8012], ["C", "2i", 0.2026, 0.9199, 0.6613], ["C", "2i", 0.2662, 0.4153, 0.4307], ["C", "2i", 0.2554, 0.5699, 0.7353], ["C", "2i", 0.4022, 0.8622, 0.6114], ["C", "2i", 0.4544, 0.5121, 0.6853], ["C", "2i", 0.4726, 0.3432, 0.3769], ["P", "2i", 0.2981, 0.5153, 0.9004], ["O", "2i", 0.1552, 0.5976, 0.4218], ["O", "2i", 0.2031, 0.3469, 0.963], ["O", "2i", 0.2147, 0.2719, 0.4886], ["O", "2i", 0.2471, 0.7678, 0.9189], ["O", "2i", 0.3009, 0.9746, 0.1112], ["O", "2i", 0.3946, 0.5039, 0.1071]], "relaxed_in": "r²SCAN+rVV10", "starting_structure": "a measured one from the Crystallography Open Database"}, "ground_state": {"method": "r²SCAN+rVV10", "program": "dft", "energy_above_hull_meV_per_atom": 120, "band_gap_eV": 3.47, "magnetic_order": "none"}, "notes_on_the_results": {"notes": ["With 2% less and more volume (steps of 0.02 in ln V), and the shape and atoms relaxed, the pressure changes by +0.37 and −0.32 GPa, which is a bulk modulus of 17.3 GPa. Each 1% of volume changes a by 0.54%, b by 0.12% and c by 0.31%, and the angles too.", "The r²SCAN+rVV10 gap changes by −72 meV when squeezed and by +70 meV when stretched, so dE/d ln V is 3.57 eV and dE/dP is −206.4 meV per GPa.", "The gap stays direct, so the least direct gap has nearly the same slope."]}, "run_times": {"this_property": ["r²SCAN+rVV10 relaxation in a fixed cell, 11 runs (51 atoms, 98 k-points): from 27 s (1 step) to 97 s (8 steps) on 16 vCPUs (AMD EPYC), summing to 12 min.", "r²SCAN+rVV10 single point with band energies, 3 runs (51 atoms): from 19 s (18 k-points, bands at 70 k-points) to 22 s (24 k-points, bands at 69 k-points) on 16 vCPUs (AMD EPYC), summing to 61 s.", "Together these used 3.6 vCPU-hours."]}}